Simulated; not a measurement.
{"formula": "LiCl", "space_group": "Fm-3m", "property": "the electronic and static permittivities, Born charges and optical vibrations at Γ", "method": {"name": "the dielectric response, starting from the crystal as relaxed in HSE06", "program": "our DFT code", "run_in": "HSE06", "as_run": ["Our DFT code calculated the response to a field and the vibrations at Γ by perturbation theory in HSE06, for the relaxed crystal."], "by_quantity": ["birefringence: HSE06, of the electrons alone, at long wavelengths; in size", "refractive index: HSE06, of the electrons alone, at long wavelengths"], "in_general": "Perturbation theory gives the electronic permittivity and, except in most magnets, the Born charges. Where it can't take the ground state's functional, another stands in. Harmonic vibrations give the ions' part. Against measurements, r²SCAN's electronic permittivity was typically 5% off (HSE06's 2%), at worst 31% high or 66% low, and the top frequency 3%. Across 120 crystals, r²SCAN's static permittivity was typically 4% off below 20, and 21% above. Our DFT code gives the electrons' response and force constants. A repeat uses VASP. Our own scripts take slopes where runs give only forces or Berry phases, impose symmetry and sum rules, find the modes, and apply Gonze and Lee's formulas."}, "notes": ["Our DFT code calculated the response to a field and the vibrations at Γ by perturbation theory in HSE06, for the relaxed crystal."], "structure": {"cell": {"a": 5.113}, "sites": [["Li", "4a", 0, 0, 0], ["Cl", "4b", 0.5, 0.5, 0.5]], "relaxed_in": "HSE06", "starting_structure": "a measured one from the Crystallography Open Database"}, "values": {"electronic_permittivity": 2.83, "static_permittivity": 14.5, "refractive_index": 1.682, "birefringence": 0, "lowest_optical_vibration_at_Γ_in_cm⁻¹": 175, "highest_vibration_at_Γ_without_the_longitudinal_shift_in_cm⁻¹": 175, "highest_vibration_at_Γ_with_the_longitudinal_shift_in_cm⁻¹": 396}, "notes_on_the_results": {"notes": ["Electronic permittivity ε∞, with the ions held: 2.83. Well below the gap and above the vibrations, the mean gives a refractive index of 1.682.", "Born charges in e, as means over directions: Li +1.19, Cl −1.19.", "Static permittivity, with the ions free and the cell held: 14.5. The ions' part comes from the vibration at 175 cm⁻¹, whose kinetic energy is 84% Li and 16% Cl.", "Optical vibrations at Γ, without the longitudinal shift, in cm⁻¹: 175* (×3). Those marked * are infrared-active. With the field that a long polar wave brings, the highest frequency in any direction is 396 cm⁻¹."]}, "run_times": {"this_calculation": ["Our DFT code, HSE06 DFPT Γ-point phonons with their ground state (2 atoms, 7×7×7 k-mesh): 11 s on 16 vCPUs (Intel Xeon).", "Our DFT code, HSE06 single point (2 atoms, 4×4×4 k-mesh): 3 s on 16 vCPUs (Intel Xeon).", "Our DFT code, HSE06 DFPT permittivity and Born charges with their ground state (2 atoms, 4×4×4 k-mesh, 4×4×4 k-mesh for the field's response in a reduced basis, 4×4×4 k-mesh for the exact exchange in that response): 42 s on 16 vCPUs (Intel Xeon).", "Together these used 15 vCPU-minutes."]}}